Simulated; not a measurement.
{"formula": "Pd2PtBi2", "space_group": "R-3m", "property": "Bader charges", "method": {"name": "r²SCAN, with Bader's analysis of the density", "program": "our DFT code", "known_error": "In our tests on over 100 crystals, our DFT code's and VASP's mean charges of an element differed by 0.01 e in the median, and by about 0.3 e at most, in perchlorates, where our DFT code's match a calculation with all the electrons."}, "notes": ["A Bader charge is not an oxidation state: in a salt it's usually smaller, and in an alloy it also counts how the atoms share the space.", "Our own script averages the atoms' charges, and gives any maximum of the density on a bond between two like atoms of a non-metal or metalloid to those atoms.", "Electrons between the atoms, as in an electride, count as an atom's unless the density has a maximum there.", "The values leave out spin–orbit coupling."], "structure": {"cell": {"a": 4.191, "c": 20.957}, "sites": [["Pd", "6c", 0, 0, 0.1356], ["Pt", "3a", 0, 0, 0], ["Bi", "6c", 0, 0, 0.4061]], "relaxed_in": "r²SCAN", "starting_structure": "a calculated one from the Alexandria database"}, "values": {"mean_charges_e": {"Pd": -0.3, "Pt": -0.7, "Bi": 0.65}, "mean_basin_volumes_Å3": {"Pd": 18.8, "Pt": 22.7, "Bi": 23.0}}, "ground_state": {"method": "r²SCAN", "program": "our DFT code", "energy_above_hull_meV_per_atom": 63, "magnetic_order": "none"}, "notes_on_the_results": {"notes": ["The remaining notes are on the crystal's structure and ground state.", "The crystal's relaxation began in space group C2/m with 5 atoms in the primitive cell, and ended within 0.03 Å of the higher symmetry of space group R-3m."]}, "run_times": {"this_property": ["Our DFT code, r²SCAN single point with Bader charges (5 atoms, 864 k-points): 27 s on 4 vCPUs (AMD EPYC)."]}}